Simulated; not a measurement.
{"formula": "ZrPt3", "space_group": "Pm-3m", "property": "vacancy", "of": {"defect": "Zr vacancy", "charge": 0}, "method": {"name": "r²SCAN supercell, relaxed in a fixed cell", "program": "dft", "known_error": "In 25 pure metals the vacancy's energy was 0.3 eV from the measured one on average and up to 1.1 eV off; no alloy or metallic compound was checked, and of magnetic compounds only two oxides, whose O vacancies were 0.3 and 0.9 eV too high."}, "notes": ["The values leave out spin–orbit coupling.", "The remaining notes are on the crystal's structure and ground state.", "A real form can lie above another if it is made at high pressure or temperature. DFT can also misrank two forms, as r²SCAN puts rutile above anatase, and hcp Co above bcc."], "caution": "The crystal's structure or ground state is in some doubt; see the notes after the results.", "structure": {"cell": {"a": 4.022}, "sites": [["Zr", "1a", 0, 0, 0], ["Pt", "3c", 0, 0.5, 0.5]], "relaxed_in": "r²SCAN", "starting_structure": "a measured one from the Crystallography Open Database"}, "values": {"formation_energy_with_its_atom_put_in_its_element_eV": null, "element_as": null, "change_of_net_moment_muB": null}, "ground_state": {"method": "r²SCAN", "program": "dft", "energy_above_hull_meV_per_atom": 14, "magnetic_order": "none"}, "notes_on_the_results": {"notes": ["Its energy isn't settled. It seems to shift the Fermi level of so small a supercell, which can make its energy far too high. In a supercell of 48 atoms that repeats every 9.9 Å, the calculation gave 3.90 eV for the vacancy, against ω-Zr (space group P6/mmm, lower in r²SCAN than its usual form). A lone vacancy's energy in this crystal may be very different, so nothing here counts as a value. A learned potential (PET-OMat) gave DFT its first guess.", "The remaining notes are on the crystal's structure and ground state.", "The crystal lies 14 meV per atom above another structure of this formula, one from the Materials Project in space group P6_3/mmc."]}, "run_times": {"this_property": ["The learned potential PET-OMat, relaxations of a supercell with a vacancy (47 atoms, 1 defect position): 17 s on 16 vCPUs (Intel Xeon).", "r²SCAN relaxation in a fixed cell, 2 runs (3×3×3 k-mesh, 4 steps): 33 s (47 atoms) and 53 s (48 atoms) on 16 vCPUs (Intel Xeon).", "r²SCAN single point, 3 runs (47 atoms): from 56 s (3×3×3 k-mesh, spin-polarised) to 2.3 min (192 k-points) on 16 vCPUs, summing to 4.3 min.", "r²SCAN single point, 3 runs: from 6 s (4 atoms, 324 k-points) to 51 s (47 atoms, 3×3×3 k-mesh) on 4 vCPUs (Intel Xeon 6975P-C), summing to 78 s.", "Together these used 1.7 vCPU-hours.", "Its runs, timed or not, include those on the perfect crystal, but not any shared ones behind its element's energy."]}}